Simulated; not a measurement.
{"formula": "PbTi3O7", "space_group": "P2_1/m", "property": "electric field gradients and quadrupole couplings", "method": {"name": "r²SCAN", "program": "dft", "known_error": "In our tests on 74 crystals, 83 quadrupole couplings of various elements lay typically 10% from the measured ones, and within 25% four times in five, though small ones can be far off."}, "notes": ["The gradients are for atoms at rest. Vzz is the tensor's principal value of largest size. A coupling is the size of eQVzz/h, for the isotope's tabulated quadrupole moment Q (Stone, IAEA, INDC(NDS)-0833, 2021). A site's number counts its element's sites in the structure's order.", "Spin–orbit coupling is left out, which can move the gradients at and beside Pb. In our tests it moved some heavy elements' by next to nothing, and Bi's in Bi₂Se₃ by over half.", "We haven't compared a gradient at Pb with measurement, so the known error doesn't cover it.", "The remaining notes are on the crystal's structure and ground state.", "The gap in r²SCAN is typically 20 to 30% too narrow, by our tests."], "caution": "Some of these results are doubtful; see the notes after them.", "values": {"sites": {"Pb": {"Vzz_1e21_V_per_m2": 15.4, "asymmetry": 0.92}, "Ti1": {"Vzz_1e21_V_per_m2": 2.98, "asymmetry": 0.46, "Vzz_axis": "at 73° to its shortest bond (to O)", "isotope": "49Ti", "quadrupole_coupling_size_MHz": 17.8, "highest_NQR_line_MHz": 3.73}, "Ti2": {"Vzz_1e21_V_per_m2": 3.48, "asymmetry": 0.92, "Vzz_axis": "towards a neighbouring O", "isotope": "49Ti", "quadrupole_coupling_size_MHz": 20.8, "highest_NQR_line_MHz": 4.05}, "Ti3": {"Vzz_1e21_V_per_m2": -1.75, "asymmetry": 0.51, "Vzz_axis": "at 53° to its shortest bond (to O)", "isotope": "49Ti", "quadrupole_coupling_size_MHz": 10.5, "highest_NQR_line_MHz": 2.18}, "O1": {"Vzz_1e21_V_per_m2": -1.97, "asymmetry": 0.16, "isotope": "17O", "quadrupole_coupling_size_MHz": 1.22, "highest_NQR_line_MHz": 0.365}, "O2": {"Vzz_1e21_V_per_m2": 2.12, "asymmetry": 0.17, "isotope": "17O", "quadrupole_coupling_size_MHz": 1.31, "highest_NQR_line_MHz": 0.391}, "O3": {"Vzz_1e21_V_per_m2": -3.09, "asymmetry": 0.32, "isotope": "17O", "quadrupole_coupling_size_MHz": 1.91, "highest_NQR_line_MHz": 0.562}, "O4": {"Vzz_1e21_V_per_m2": 1.29, "asymmetry": 0.35, "isotope": "17O", "quadrupole_coupling_size_MHz": 0.796, "highest_NQR_line_MHz": 0.233}, "O5": {"Vzz_1e21_V_per_m2": -2.81, "asymmetry": 0.78, "isotope": "17O", "quadrupole_coupling_size_MHz": 1.74, "highest_NQR_line_MHz": 0.477}, "O6": {"Vzz_1e21_V_per_m2": 2.17, "asymmetry": 0.4, "isotope": "17O", "quadrupole_coupling_size_MHz": 1.34, "highest_NQR_line_MHz": 0.391}, "O7": {"Vzz_1e21_V_per_m2": 0.97, "asymmetry": 0.3, "isotope": "17O", "quadrupole_coupling_size_MHz": 0.598, "highest_NQR_line_MHz": 0.176}}}, "structure": {"cell": {"a": 6.607, "b": 3.805, "c": 10.757, "beta": 98.2}, "sites": [["Pb", "2e", 0.0042, 0.25, 0.1503], ["Ti", "2e", 0.2538, 0.25, 0.6553], ["Ti", "2e", 0.5517, 0.25, 0.8986], ["Ti", "2e", 0.6942, 0.25, 0.5653], ["O", "2e", 0.2504, 0.25, 0.8237], ["O", "2e", 0.3556, 0.25, 0.4787], ["O", "2e", 0.4741, 0.25, 0.0732], ["O", "2e", 0.566, 0.25, 0.7143], ["O", "2e", 0.7443, 0.25, 0.383], ["O", "2e", 0.8324, 0.25, 0.9443], ["O", "2e", 0.9553, 0.25, 0.629]], "relaxed_in": "r²SCAN", "starting_structure": "a calculated one from the Materials Project"}, "ground_state": {"method": "r²SCAN", "program": "dft", "energy_above_hull_meV_per_atom": 0, "magnetic_order": "none"}, "notes_on_the_results": {"notes": ["Where the asymmetry is near 1, Vzz's sign and axis say little."]}, "run_times": {"this_property": ["r²SCAN single point with electric field gradients (22 atoms, 150 k-points): 11 s on 16 vCPUs (Intel Xeon)."]}}